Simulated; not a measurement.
{"formula": "Cu2HgSiSe4", "space_group": "Pmn2_1", "property": "piezoelectric response", "method": {"name": "r²SCAN, from the Berry phases and stresses of strained cells, the Born charges and the vibrations at Γ, at 0 K", "program": "dft", "known_error": "In our tests of r²SCAN on three crystals like wurtzite, d₃₃ was 2 to 20% from the measured one, and a soft crystal's coefficients, or those whose electrons' and atoms' parts largely cancel, can be much further off."}, "notes": ["The coefficients are the independent ones of one domain, in Voigt's notation, with x along a and y in the plane of a and b. e is for a held strain, and d for a free crystal.", "The remaining notes are on the crystal's structure and ground state.", "The ground state's two gaps alone don't show whether spin–orbit coupling has inverted the bands.", "r²SCAN puts Cu's and Ag's filled d levels too high, so such a compound's gap is typically 0.6 to 1.1 eV too narrow, and can close."], "caution": "Some of these results are doubtful; see the notes after them.", "structure": {"cell": {"a": 8.034, "b": 6.809, "c": 6.589}, "sites": [["Cu", "4b", 0.2519, 0.1736, 0], ["Hg", "2a", 0, 0.6493, 0.0021], ["Si", "2a", 0, 0.3213, 0.4941], ["Se", "2a", 0, 0.2885, 0.8426], ["Se", "2a", 0, 0.6492, 0.4067], ["Se", "4b", 0.2267, 0.1575, 0.3642]], "relaxed_in": "r²SCAN", "starting_structure": "a calculated one from the Materials Project"}, "values": {"largest_longitudinal_e_C_per_m2": 0.24, "largest_longitudinal_d_pC_per_N": 3.5, "largest_shear_d_pC_per_N": 9.4, "size_of_hydrostatic_d_pC_per_N": 0.7, "largest_longitudinal_g_mV_m_per_N": 23.8, "largest_thickness_coupling_k2_percent": 0.4, "largest_shear_thickness_coupling_k2_percent": 1.2, "largest_clamped_film_e31f_C_per_m2": 0.34, "largest_harvesting_figure_GPa": 0.7, "e_C_per_m2": {"e15": -0.21, "e24": -0.06, "e31": -0.11, "e32": -0.21, "e33": 0.24}, "d_pC_per_N": {"d15": -9.4, "d24": -3.0, "d31": -0.9, "d32": -3.0, "d33": 3.2}, "elastic_constants_GPa": {"C11": 99.7, "C12": 52.4, "C13": 43.0, "C22": 97.2, "C23": 39.7, "C33": 127, "C44": 21.0, "C55": 22.7, "C66": 24.1}}, "ground_state": {"method": "r²SCAN", "program": "dft", "energy_above_hull_meV_per_atom": 0, "magnetic_order": "none"}, "notes_on_the_results": {"notes": ["The longitudinal e is largest in size along c, at +0.24 C/m². Of that, −0.73 comes from the electrons with the atoms held, and +0.97 from the atoms' shifts.", "A plate's most nearly longitudinal thickness vibration has a coupling k² of up to 0.4%, with the plate's normal along c. Along it, the static permittivity with the cell held is 14.9, and the stiffness against stretching is 127 GPa. A shear thickness vibration's k² is up to 1.2%, with the normal along a.", "In a film that its substrate holds in the plane, the transverse coefficient e₃₁,f, which is the charge on its faces for a stretch in the plane, is up to 0.34 C/m² in size, with the film's normal along (x, y, z) = (0.89, 0.00, 0.45). The harvesting figure e₃₁,f²/ε is up to 0.7 GPa, with the normal along (x, y, z) = (0.89, 0.00, 0.46), where the film's relative permittivity is 17.6.", "In size, the largest longitudinal d is 3.5 pC/N, along (x, y, z) = (0.86, 0.00, 0.50). The largest voltage coefficient g of a plate with electrodes on its faces, which is d over the free crystal's permittivity, both along its normal, is 23.8 mV m/N, along c. The largest shear coefficient of any cut is 9.4 pC/N in size, with the field along a, and the shear in a plane that contains the field. The hydrostatic coefficient, which is the polarisation that an equal pressure on all sides gives, is 0.7 pC/N in size. For a field along the polar axis, in whichever sense gives the larger result, the least of the three principal strain coefficients is −3.0 pC/N.", "The electrons' and the atoms' parts largely cancel, so e and the figures that follow from it are rough.", "Spin–orbit coupling may invert the bands, and these values, which leave it out, could then be far off."]}, "run_times": {"this_property": ["r²SCAN DFPT Γ-point phonons, permittivity and Born charges with their ground state (16 atoms, 120 k-points, 2,352-point k-mesh for the field's response in a reduced basis): 31 min on 32 vCPUs (AMD EPYC).", "r²SCAN DFPT permittivity and Born charges with their ground state (16 atoms, 420 k-points, 3,584-point k-mesh for the field's response in a reduced basis): 50 min on 32 vCPUs (AMD EPYC).", "r²SCAN single point with Berry-phase polarisation, 7 runs (16 atoms, 294 k-points): 76 s to 4.0 min each on 16 vCPUs, summing to 18 min.", "Together these used 48 vCPU-hours."]}}